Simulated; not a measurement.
{"film": "amorphous InGaZnO₄ of low density (5.53 g/cm³)", "defect": "an oxygen vacancy", "method": "Plane-wave PAW DFT in VASP 6.6.1, with the potentials In_d, Ga_d_GW, Zn, O and H, at 450 eV, in a periodic amorphous cell of about 72 metal atoms, made self-consistent at the one k-point (¼, ¼, ¼). Each run begins with a rough one in PBEsol, which in a charged cell gives a BRMIX warning, as it starts from neutral atoms. Every run is a single point at a structure that r²SCAN relaxed in our DFT code, in a cell that a learned potential had quenched. A defect's structure is a minimum from a search about one site. It needn't be the lowest there, nor its charge the stable one. The cell has one defect for about 100 O, and a uniform background cancels any charge. Its O are matched to the perfect film's by the least movement, which also names any vacant site, and a distance from the defect is from the nearest of that site and its H. r²SCAN and LAK are meta-GGAs, and HSE06 is a screened hybrid. A shift is a core electron's binding energy, as XPS sees it, less its element's mean in the perfect cell. An initial-state shift has no hole, and is that of the depth of r²SCAN's 1s level, for the metals too. A shift with the hole comes from the cost in total energy of taking an electron from one atom's O 1s, In 3d, Ga 2p or Zn 2p shell and out of the cell, while the valence electrons relax, without spin, and the atoms and the other core electrons are held. That cost less the 1s level's depth is set against its mean over eight O, or two atoms of that metal, drawn at random from the perfect cell, and the difference is added to the initial-state shift. A defect's cell is aligned with the perfect one on the levels of the half of the atoms that lie furthest from the defect. The atoms described are any hydroxyl's O, the nearest metal to any H on metal and, where electrons are trapped, the nearby metal or pair of metals whose spheres gain most s electrons in r²SCAN. Beside an H, those must also match the metals that hold the electrons in our DFT code. If that leaves no O or no metal, the most changed one is added, which is that within 4 Å whose 1s level the defect moves most, up or down. In, Ga and Zn count as bonded to O within 2.65, 2.35 and 2.5 Å, and to H within 2.45, 2.2 and 2.25, and H to O within 1.3.", "film's_making": "The film is modelled by 8 cubic, periodic and stoichiometric cells of 168 atoms, with no surface and no hydrogen of their own. A learned potential cooled each from a melt, at 10 K/ps from 1,900 to 700 K, in a swollen box that it then released, which left it less dense, with wider voids. r²SCAN relaxed the cells to zero pressure, though a cube keeps a shear stress of about 1 GPa, and aged them: it put a vacancy (neutral, and +2) or a proton at each O, or a hydride beside each metal atom, relaxed, undid that and relaxed again, and kept any form that was over 0.04 eV lower with no O–O or metal–metal bond. A wider search can still find lower ones. A sputtered or ALD film isn't made so, and its structure may differ.", "known_errors": "An initial-state shift can have the wrong sign beside a defect: in our first 450 or so defects, r²SCAN's hole added 0.4 to 1.0 eV at a hydroxyl, and took 0.3 to 1.0 eV from a metal with trapped electrons, 0.2 ± 0.1 from a hydride's metal and 0.1 ± 0.2 from an O beside a vacancy. Beside a charged defect that was alone, with no free carriers, the shifts would be roughly 0.2 eV higher for each positive charge and lower for each negative one, which can be 100% of them, and that isn't added. The few drawn atoms leave the zero of the shifts with a hole unsure by about 0.04 eV, or 8% of a shift of 0.5 eV. In five defects' cells, a cutoff of 600 eV or four k-points moved r²SCAN's shifts by at most 0.01 eV, or 2% of their mean size. Between gases, such shifts were within about 5% of those of PySCF with all electrons, though each metal had only two or three gases. No larger cell was tried, and no second code has repeated a film.", "lab_check": "Against hydroxyls' measured O 1s shifts in eight crystalline hydroxides and oxyhydroxides, r²SCAN's were 14% (0.16 eV) off on average, mostly too small, which passes our bar of 25%. LAK's and HSE06's were 12% off. In amorphous InGaZnO₄, ZnGa₂O₄ and ZnAl₂O₄, seven separations of O 1s from a metal's line, less the same in that metal's own oxide, were 92% (0.23 eV) off in r²SCAN, which misses that bar, though the sources themselves scatter by 0.1 to 0.3 eV. The shifts of metal–metal bonds in GaSe and InSe had the right sign and were 33% too small, but are too few for a test. No shift at a vacancy or a hydride was checked.", "series": "XPS shifts: oxygen vacancies in amorphous InGaZnO₄ of low density (5.53 g/cm³)", "cell": {"name": "cell 7, site 152", "atoms_with_no_defect": "In24 Ga24 Zn24 O96", "side_Å": 13.14, "film's_density_g/cm³": 5.53}, "charge": "+2", "metals_about_the_vacant_site_in_the_perfect_film": "Ga3Zn", "atoms_within_4_Å_of_the_defect_or_described_below,_by_their_numbers_in_this_cell,_xyz_in_Å": "the vacant site: 0.00 0.00 0.00; Ga 46: -1.13 -0.85 -1.52; O 158: -1.50 -1.62 0.12; O 80: 2.25 0.42 0.26; Zn 55: 0.87 1.81 1.16; Ga 28: -1.52 -0.59 1.70; O 91: -0.90 1.11 1.89; O 164: 0.61 -1.40 -1.87; Ga 40: 1.90 -0.15 -1.49; O 77: -1.40 0.92 -1.78; O 98: 0.27 2.95 -0.28; Ga 47: -0.17 2.34 -1.95; O 86: 1.49 1.45 -2.35; O 165: -0.49 -1.40 2.97; Zn 50: 2.82 -0.42 2.04; O 104: 1.88 1.18 2.80; Ga 26: -1.51 -3.54 0.40; O 140: -1.96 -1.87 -2.82; O 93: -3.26 -0.78 2.06; In 11: 0.38 0.23 3.91; Zn 53: 0.62 -2.86 2.68", "atoms": [{"line": "O 1s of atom 164", "is": "the most changed O within 4 Å", "neighbours_(and_how_many_O_each_metal_has)": "Ga at 1.82 Å (4 O), Ga at 1.86 Å (4 O), Zn at 2.02 Å (4 O)", "from_the_defect_Å": 2.41, "in_the_perfect_film": "Ga at 1.87 Å (5 O), Ga at 1.90 Å (5 O), Zn at 1.93 Å (4 O)", "moved_from_there_Å": 0.19, "initial-state_shift_in_r²SCAN_eV": 0.63, "of_which_the_change_from_the_perfect_film_eV": 0.81, "shift_with_the_hole_eV": {"r²SCAN": 0.92, "LAK": 0.95, "HSE06": 0.94}}, {"line": "Ga 2p of atom 46", "is": "the most changed metal within 4 Å", "neighbours": "O at 1.81, 1.85, 1.85 and 1.86 Å; nearest metal Zn at 2.69 Å", "from_the_defect_Å": 2.07, "in_the_perfect_film": "O at 1.89, 1.90, 1.92, 1.95 and 1.95 Å; nearest metal Zn at 2.72 Å", "moved_from_there_Å": 0.14, "initial-state_shift_in_r²SCAN_eV": 0.54, "of_which_the_change_from_the_perfect_film_eV": 0.64, "shift_with_the_hole_eV": {"r²SCAN": 0.56, "LAK": 0.57, "HSE06": 0.6}}], "other_atoms_within_4_Å": {"columns": "the atom (and its neighbours), its distance from the defect in Å, its initial-state shift in r²SCAN, and the change in that from the perfect film, in eV", "rows": ["O 158 (Ga3, was Ga4) 2.21 1.15 0.74", "O 80 (InGaZn2) 2.30 0.46 0.54", "Zn 55 (5 O) 2.32 0.30 0.54", "Ga 28 (4 O, was 5 O) 2.35 0.06 0.52", "O 91 (In2GaZn) 2.37 0.32 0.72", "Ga 40 (4 O, was 5 O) 2.42 0.45 0.37", "O 77 (Ga3) 2.45 0.73 0.56", "O 98 (InGaZn) 2.98 0.02 0.24", "Ga 47 (4 O) 3.05 0.39 0.26", "O 86 (Ga3) 3.14 0.57 0.38", "O 165 (InGaZn) 3.31 0.28 0.52", "Zn 50 (4 O) 3.50 0.44 0.26", "O 104 (InZn3) 3.57 0.46 0.42", "Ga 26 (4 O) 3.87 0.43 0.25", "O 140 (InGaZn2) 3.91 0.59 0.51", "O 93 (Ga2Zn) 3.93 -0.12 0.48", "In 11 (5 O) 3.93 -0.03 0.36", "Zn 53 (4 O) 3.96 0.17 0.16"]}, "initial-state_shifts_in_r²SCAN_of_the_cell's_95_O": {"mean_change_from_the_perfect_film_of_the_11_within_4_Å_eV": 0.54, "greatest_eV": {"here": 1.15, "at_the_same_sites_in_the_perfect_film": 0.65}, "number_over_+0.8_eV": {"here": 1, "at_the_same_sites_in_the_perfect_film": 0}}, "rough_addition_to_the_shifts_beside_the_defect_if_it_were_alone,_with_no_background_or_free_carriers,_as_a_point_charge_in_the_film's_calculated_static_permittivity_eV": 0.46, "mean_seconds_for_one_hole_on_16_vCPUs,_with_the_last_two_starting_from_r²SCAN's_orbitals": {"the start in PBEsol": 394, "r²SCAN": 590, "LAK": 666, "HSE06": 3234}, "run_times": ["r²SCAN ground state, with core levels and field gradients, in VASP, 2 runs (167 to 168 atoms): 681 to 914 s each on 16 vCPUs (Intel Xeon).", "single points with a core hole in r²SCAN, then LAK, then HSE06, in VASP, 2 runs (167 atoms): 3,762 to 6,013 s each on 16 vCPUs (AMD EPYC).", "LAK ground state, with core levels and field gradients, in VASP (167 atoms): 911 s on 16 vCPUs (AMD EPYC).", "HSE06 ground state, with core levels and field gradients, in VASP (167 atoms): 3,406 s on 16 vCPUs (AMD EPYC)."]}